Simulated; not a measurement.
{"series": "The resistivity of foreign atoms on the Zr site 2d of Zr4Al3", "what_changes": "the foreign element", "about": "These values are gathered from the members' own records, and the series may have further members that aren't given here. A pair of members is compared in the methods that have both. The methods disagree on it if two put it in opposite orders, each by more than any stated margin, and it's otherwise too close to tell if one is within that margin. Signs are counted likewise. A percentage is null where the mean size is within the margin. Agreement between methods doesn't show that they're right.", "quantities": [{"quantity": "the added resistivity in the dilute limit, in µΩ·cm per at.%, as a mean over directions", "methods_and_checks": ["The cold residual resistivity of a lone relaxed defect, by plane-wave PAW DFT, with no spin–orbit coupling. This method passed its lab check on elemental metals. The main method differed from the measured residual resistivities of 67 solutes and vacancies, in 12 elemental metals, by 30% on average, where our limit for passing is 35%. The 6 vacancies were off by a factor of 1.6 on average (5 too high), and the 12 solutes in cobalt by a factor of 1.6 on average (11 too low). The worst was a magnetic solute, too low by a factor of 4.9 in r²SCAN, but within a quarter in three other functionals. The main method differed from 6 less certain values, among them Ru's only two, by a factor of 2.3 on average. We found no measurement for Rh, Ir or a compound."], "members": [{"member": "N bound to a vacancy on the Zr site 2d", "note": "In r²SCAN it lies 0.6 eV above two separate defects, N bound to a vacancy on the Al site and Al on the Zr site 2d, so it's probably only metastable against parting into those.", "r²SCAN": 62.3, "PBEsol": 56.9, "RPBE": 61.4, "LAK": 70.4}, {"member": "O bound to a vacancy on the Zr site 2d", "note": "In r²SCAN it's only metastable, since the same atoms are 0.40 eV lower as a pair: O at a vacancy of Al, near Al on the Zr site 2d.", "r²SCAN": 49.8, "PBEsol": 46.9, "RPBE": 49.2, "LAK": 56.0}, {"member": "Cl bound to a vacancy on the Zr site 2d", "r²SCAN": 51.5, "PBEsol": 48.3, "RPBE": 51.2, "LAK": 57.0}], "agreement": {"margin": 0.1, "all methods": {"on_each_member's_sign": {"agree": 3, "disagree": 0}, "on_each_pair's_order": {"agree": 3, "disagree": 0}}, "PBEsol against r²SCAN": {"on_each_member's_sign": {"agree": 3, "disagree": 0}, "on_each_pair's_order": {"agree": 3, "disagree": 0}, "mean_difference": -3.83, "mean_absolute_difference_as_percent_of_the_mean_size": 7.0, "mean_absolute_difference_in_changes_between_members_as_percent_of_their_mean_size": 20.0}, "RPBE against r²SCAN": {"on_each_member's_sign": {"agree": 3, "disagree": 0}, "on_each_pair's_order": {"agree": 3, "disagree": 0}, "mean_difference": -0.6, "mean_absolute_difference_as_percent_of_the_mean_size": 1.1, "mean_absolute_difference_in_changes_between_members_as_percent_of_their_mean_size": 4.8}, "LAK against r²SCAN": {"on_each_member's_sign": {"agree": 3, "disagree": 0}, "on_each_pair's_order": {"agree": 3, "disagree": 0}, "mean_difference": 6.6, "mean_absolute_difference_as_percent_of_the_mean_size": 12.1, "mean_absolute_difference_in_changes_between_members_as_percent_of_their_mean_size": 20.8}}}]}